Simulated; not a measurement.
{"formula": "Ba2Pd6SnB", "space_group": "R-3m", "property": "optical response and colour of a metal", "method": {"name": "r²SCAN", "program": "dft", "known_error": "In our tests on 21 metals, its reflectance near 633 nm missed the measured one by 4 percentage points in the median, but by 19 to 28 in copper, TiN and AuAl₂, and in an earlier test by 38 in VN."}, "notes": ["The spectrum is that of independent particles, without local fields or spin–orbit coupling. The free electrons' damping isn't calculated, but taken as 0.1 eV. The transitions between bands are smeared by 0.1 eV, and their lifetimes, which would smooth peaks and dips, are left out.", "A reflectance is a flat surface's at normal incidence, and the colour is that of its mirror reflection in daylight. They and ε are means over polarisations. The film is free-standing and has that mean ε, and the sunlight is AM1.5G. The sphere is far smaller than the wavelength, and a value for a range is a mean over photon energy. The dip is the lowest clear local minimum from 390 to 750 nm, and its place is only rough.", "The lowest plasmon is taken as the first energy at which ε₁ rises through zero with an ε₂ under 2, or under 5 if that zero is sharp. The strongest peak of energy loss can lie far higher. Over 8 eV ε₁ often grazes zero, so the plasmon can be many eV wide, and another zero could have counted. Its energy hasn't been tested against measurement."], "structure": {"cell": {"a": 6.068, "c": 19.337}, "sites": [["Ba", "6c", 0, 0, 0.2758], ["Pd", "18h", 0.1577, 0.8423, 0.1116], ["Sn", "3a", 0, 0, 0], ["B", "3b", 0, 0, 0.5]], "relaxed_in": "r²SCAN", "starting_structure": "a calculated one from the Alexandria database"}, "values": {"unscreened_plasma_energy_of_free_electrons_eV": 2.85, "least_unscreened_plasma_energy_over_polarisations_eV": 2.76, "polarisation_of_plasmon_and_onset": "none, as they are those of the mean ε", "lowest_plasmon_eV": 10.96, "interband_onset_eV": null, "reflectance_percent": {"450 nm": 42, "550 nm": 53, "633 nm": 52, "650 nm": 50}, "permittivity_at_633_nm": {"ε1": 1.8, "ε2": 20}, "dip_in_reflectance": {"wavelength_nm": 740, "reflectance_percent": 41}, "interband_ε2": {"0.5 eV": 75, "0.75 eV": 45, "1 eV": 21, "1.25 eV": 13, "1.5 eV": 12, "2 eV": 19, "3 eV": 8.4, "5 eV": 5.1}, "colour_CIELAB": {"L*": 78, "a*": -3, "b*": 10, "C*": 10}, "sunlight_absorbed_by_an_opaque_piece_percent": 46, "daylight_through_a_10_nm_film_percent": 30, "width_of_hyperbolic_range_eV": 0.0, "absorption_of_a_small_sphere_in_water_um2_per_um3": {"400 to 700 nm": 23, "700 to 1350 nm": 8.9}, "mean_interband_ε2_from_800_to_2500_nm": 30}, "ground_state": {"method": "r²SCAN", "program": "dft", "energy_above_hull_meV_per_atom": 38, "magnetic_order": "none"}, "notes_on_the_results": {"notes": ["The free electrons' plasma energy is 2.85 eV (2.9 across c and 2.8 along c). The mean ε₁ first rises through zero at 1.48 eV, but with an ε₂ of 12 that is too damped to count as a plasmon. The lowest zero that is sharp, or has little loss, is the plasmon at 10.96 eV.", "Up to 8 eV, the mean ε₂ of the transitions between bands has a local peak of 19 at 2.0 eV. It is already over 1 at 0.3 eV, the lowest energy that is looked at, so no onset is given. A clear window, in which it stays under 1 just above the plasmon, is looked for only where the plasmon lies under 5 eV.", "At 633 nm, by axis, ε is −0.74 + 19i across c and 7.0 + 20i along c. Depending on the polarisation, it reflects 54% across c and 49% along c, a contrast of 4 points by the unrounded values.", "Between 0.5 and 5 eV, a small sphere of it in water absorbs with its most prominent peak at 1.39 eV, where its cross-section for each volume is 12 μm² per μm³ and ε is 0.45 + 8.9i for the polarisation that absorbs most. By 5 eV that cross-section has risen further, to 74. The sphere's plasmon needs ε₁ near −3.5 and a small ε₂.", "From 7.18 eV to 7.92 eV, ε₁ is negative for one polarisation and positive for another, and that is the widest of several such stretches. But to count as hyperbolic it has to be larger in size than ε₂ in both, and no such range is 0.05 eV wide. Within that stretch it comes nearest at 7.80 eV, where ε is 0.47 + 4.0i across c and −0.27 + 3.3i along c."]}, "run_times": {"this_property": ["r²SCAN single point with independent-particle optics (10 atoms, 320 k-points, 173 bands, k·p interpolation between the k-points): 2.5 min on 4 vCPUs (AMD EPYC)."]}}